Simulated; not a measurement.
{"formula": "YPdGe3", "space_group": "P2/m", "property": "plasma frequency and Fermi velocity", "method": {"name": "r²SCAN", "program": "The DFT code and BoltzTraP2 26.3.1", "known_error": "In our tests on 28 metals, its plasma frequencies missed the measured ones by 13% in the median and were mostly too high, most of all in the magnets Fe and FeSn, at 1.7 and 2.6 times the measured."}, "notes": ["BoltzTraP2 interpolated the bands from 2170 irreducible k-points. The sums over the Fermi surface are at 300 K, without spin–orbit coupling. The plasma frequency is Drude's, unscreened. All electrons are taken to have one mean free path λ, which isn't calculated. Correlations that make electrons heavier are left out."], "structure": {"cell": {"a": 4.28, "b": 4.107, "c": 11.316, "beta": 100.7}, "sites": [["Y", "2m", 0.1722, 0, 0.3388], ["Pd", "2n", 0.355, 0.5, 0.7733], ["Ge", "2m", 0.4752, 0, 0.107], ["Ge", "2n", 0.0707, 0.5, 0.1107], ["Ge", "2n", 0.2789, 0.5, 0.5568]], "relaxed_in": "r²SCAN", "starting_structure": "a calculated one from the Alexandria database"}, "values": {"plasma_frequency_eV": 3.9, "rms_fermi_velocity_1e5_m_per_s": 6.6, "resistivity_times_mean_free_path_1e-16_ohm_m2": 23.0, "lowest_plasma_frequency_eV": 2.27, "highest_plasma_frequency_eV": 4.71, "resistivity_times_mean_free_path_along_best_axis_1e-16_ohm_m2": 16.5, "resistivity_times_mean_free_path_along_worst_axis_1e-16_ohm_m2": 58.1}, "ground_state": {"method": "r²SCAN", "program": "dft", "energy_above_hull_meV_per_atom": 46, "magnetic_order": "none"}, "notes_on_the_results": {"notes": ["The plasma frequency is 4.71 eV along b, 4.27 at 4° from a and 2.27 at 4° from the normal to the ab plane, with a root mean square of 3.90. On their own k-mesh, these sums have 0.26 states per eV and atom at the Fermi level.", "The resistivity times λ is 16.5 × 10⁻¹⁶ Ω m² along b, 18.9 at 5° from a and 58.1 at 5° from the normal to the ab plane, with a harmonic mean of 23.0."]}, "run_times": {"this_property": ["r²SCAN single point with band energies, 8 runs (10 atoms, 240 k-points): from 14 s (bands at 297 k-points) to 25 s (bands at 810 k-points) on 16 vCPUs, summing to 2.5 min.", "BoltzTraP2, band interpolation and Boltzmann transport, 4 runs (10 atoms, 5 bands): from 6 s (118 irreducible k-points) to 30 s (2,170 irreducible k-points) on 4 vCPUs (AMD EPYC), summing to 50 s.", "Together these used 44 vCPU-minutes."]}}